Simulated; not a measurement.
{"film": "amorphous In–Ga–Zn oxide (In:Ga:Zn = 1:3:2)", "defect": "two H in an oxygen vacancy", "method": "Plane-wave PAW DFT in VASP 6.6.1, with the potentials In_d, Ga_d_GW, Zn, O and H, at 450 eV, in a periodic amorphous cell of about 72 metal atoms, made self-consistent at the one k-point (¼, ¼, ¼). Each run begins with a rough one in PBEsol, which in a charged cell gives a BRMIX warning, as it starts from neutral atoms. Every run is a single point at a structure that r²SCAN relaxed in our DFT code, in a cell that a learned potential had quenched. A defect's structure is a minimum from a search about one site. It needn't be the lowest there, nor its charge the stable one. The cell has one defect for about 100 O, and a uniform background cancels any charge. Its O are matched to the perfect film's by the least movement, which also names any vacant site, and a distance from the defect is from the nearest of that site and its H. r²SCAN and LAK are meta-GGAs, and HSE06 is a screened hybrid. A shift is a core electron's binding energy, as XPS sees it, less its element's mean in the perfect cell. An initial-state shift has no hole, and is that of the depth of r²SCAN's 1s level, for the metals too. A shift with the hole comes from the cost in total energy of taking an electron from one atom's O 1s, In 3d, Ga 2p or Zn 2p shell and out of the cell, while the valence electrons relax, without spin, and the atoms and the other core electrons are held. That cost less the 1s level's depth is set against its mean over eight O, or two atoms of that metal, drawn at random from the perfect cell, and the difference is added to the initial-state shift. A defect's cell is aligned with the perfect one on the levels of the half of the atoms that lie furthest from the defect. The atoms described are any hydroxyl's O, the nearest metal to any H on metal and, where electrons are trapped, the nearby metal or pair of metals whose spheres gain most s electrons in r²SCAN. Beside an H, those must also match the metals that hold the electrons in our DFT code. If that leaves no O or no metal, the most changed one is added, which is that within 4 Å whose 1s level the defect moves most, up or down. In, Ga and Zn count as bonded to O within 2.65, 2.35 and 2.5 Å, and to H within 2.45, 2.2 and 2.25, and H to O within 1.3.", "film's_making": "The film is modelled by 8 cubic, periodic and stoichiometric cells of 168 atoms, with no surface and no hydrogen of their own. A learned potential cooled each from a melt, at 10 K/ps from 1,900 to 700 K, at no pressure. r²SCAN relaxed the cells to zero pressure, though a cube keeps a shear stress of about 1 GPa, and aged them: it put a vacancy (neutral, and +2) or a proton at each O, or a hydride beside each metal atom, relaxed, undid that and relaxed again, and kept any form that was over 0.04 eV lower with no O–O or metal–metal bond. A wider search can still find lower ones. A sputtered or ALD film isn't made so, and its structure may differ.", "known_errors": "An initial-state shift can have the wrong sign beside a defect: in our first 450 or so defects, r²SCAN's hole added 0.4 to 1.0 eV at a hydroxyl, and took 0.3 to 1.0 eV from a metal with trapped electrons, 0.2 ± 0.1 from a hydride's metal and 0.1 ± 0.2 from an O beside a vacancy. Beside a charged defect that was alone, with no free carriers, the shifts would be roughly 0.2 eV higher for each positive charge and lower for each negative one, which can be 100% of them, and that isn't added. The few drawn atoms leave the zero of the shifts with a hole unsure by about 0.04 eV, or 8% of a shift of 0.5 eV. In five defects' cells, a cutoff of 600 eV or four k-points moved r²SCAN's shifts by at most 0.01 eV, or 2% of their mean size. Between gases, such shifts were within about 5% of those of PySCF with all electrons, though each metal had only two or three gases. No larger cell was tried, and no second code has repeated a film.", "lab_check": "Against hydroxyls' measured O 1s shifts in eight crystalline hydroxides and oxyhydroxides, r²SCAN's were 14% (0.16 eV) off on average, mostly too small, which passes our bar of 25%. LAK's and HSE06's were 12% off. In amorphous InGaZnO₄, ZnGa₂O₄ and ZnAl₂O₄, seven separations of O 1s from a metal's line, less the same in that metal's own oxide, were 92% (0.23 eV) off in r²SCAN, which misses that bar, though the sources themselves scatter by 0.1 to 0.3 eV. The shifts of metal–metal bonds in GaSe and InSe had the right sign and were 33% too small, but are too few for a test. No shift at a vacancy or a hydride was checked.", "series": "XPS shifts: pairs of H in oxygen vacancies in amorphous In–Ga–Zn oxide (In:Ga:Zn = 1:3:2)", "cell": {"name": "cell 8, site 108", "atoms_with_no_defect": "In12 Ga36 Zn24 O96", "side_Å": 12.84, "film's_density_g/cm³": 5.48}, "charge": "0", "hydrogen_is": "two H on metals", "metals_about_the_vacant_site_in_the_perfect_film": "GaZn3", "atoms_within_4_Å_of_the_defect_or_described_below,_by_their_numbers_in_this_cell,_xyz_in_Å": "the vacant site: 2.10 1.44 -0.15; H 167: 0.00 0.00 0.00; H 168: 2.28 1.36 -0.40; Zn 60: -0.70 1.34 0.57; Zn 71: 1.59 2.84 -0.97; Zn 59: 2.05 0.04 -1.53; Ga 13: -0.93 -0.81 -1.30; Ga 28: 3.98 1.28 1.16; O 160: 0.37 -0.10 -2.35; O 100: -1.94 -1.36 0.35; O 151: 0.03 0.61 2.43; Zn 57: -0.83 -1.34 2.10; O 155: 4.64 0.05 -0.28; O 99: 1.68 2.51 -2.88; O 121: 3.14 -0.34 1.76; O 104: 2.90 2.03 2.54; O 149: -0.34 2.99 -0.45; O 72: 2.21 -1.77 -0.69; O 131: 4.78 2.81 0.33; O 105: -2.50 0.09 -1.77; O 117: 2.36 4.50 -0.25; Ga 19: 1.93 0.43 2.91; O 106: -2.69 1.64 0.72; O 154: 3.35 -0.30 -3.00; Ga 34: 3.62 -1.54 0.45; Ga 29: -3.35 -0.02 -0.07; O 90: -1.10 -2.50 -2.15; O 77: 0.85 -2.18 2.73; Ga 17: 4.17 4.47 -0.40; In 3: 3.07 1.47 -4.13; Zn 63: 5.12 -0.51 -2.17; Zn 65: 0.14 1.18 -3.74; Zn 61: 5.99 2.53 -1.34; O 125: 0.08 3.46 2.64", "atoms": [{"line": "O 1s of atom 160", "is": "the most changed O within 4 Å", "neighbours_(and_how_many_O_each_metal_has)": "Ga at 1.82 Å (4 O), Zn at 1.87 Å (3 O), Zn at 1.90 Å (4 O)", "from_the_defect_Å": 2.38, "in_the_perfect_film": "Ga at 1.81 Å (4 O), Zn at 1.99 Å (4 O), Zn at 2.14 Å (4 O), Zn at 2.17 Å (4 O)", "moved_from_there_Å": 0.95, "initial-state_shift_in_r²SCAN_eV": -1.12, "of_which_the_change_from_the_perfect_film_eV": -1.37, "shift_with_the_hole_eV": {"r²SCAN": -1.13, "LAK": -1.16, "HSE06": -1.18}}, {"line": "Zn 2p of atom 60", "is": "the nearest metal to an H on metal", "neighbours": "O at 1.97, 2.02 and 2.12 Å; H at 1.61 Å; nearest metal Ga at 2.86 Å", "from_the_defect_Å": 1.61, "in_the_perfect_film": "O at 1.99, 2.00, 2.04 and 2.14 Å; nearest metal Zn at 2.76 Å", "moved_from_there_Å": 0.91, "initial-state_shift_in_r²SCAN_eV": 1.09, "of_which_the_change_from_the_perfect_film_eV": 0.43, "shift_with_the_hole_eV": {"r²SCAN": 0.68, "LAK": 0.68, "HSE06": 0.67}}, {"line": "Zn 2p of atom 71", "is": "the nearest metal to an H on metal", "neighbours": "O at 1.95, 1.97 and 2.01 Å; H at 1.72 Å; nearest metal Zn at 2.89 Å", "from_the_defect_Å": 1.7, "in_the_perfect_film": "O at 1.92, 1.94, 1.99 and 2.06 Å; nearest metal Zn at 2.76 Å", "moved_from_there_Å": 0.33, "initial-state_shift_in_r²SCAN_eV": 0.57, "of_which_the_change_from_the_perfect_film_eV": 0.55, "shift_with_the_hole_eV": {"r²SCAN": 0.23, "LAK": 0.18, "HSE06": 0.21}}], "other_atoms_within_4_Å": {"columns": "the atom (and its neighbours), its distance from the defect in Å, its initial-state shift in r²SCAN, and the change in that from the perfect film, in eV", "rows": ["Zn 59 (3 O and 1 H, was 4 O) 1.75 0.22 0.24", "Ga 13 (4 O and 1 H, was 4 O) 1.79 -0.16 -0.17", "Ga 28 (5 O) 2.30 0.30 0.51", "O 100 (Ga2Zn2, was GaZn2) 2.39 0.22 0.41", "O 151 (Ga2Zn2) 2.50 0.79 -0.19", "Zn 57 (4 O) 2.63 0.32 0.40", "O 155 (InGa2Zn) 2.70 -0.04 0.28", "O 99 (InZn3) 2.80 -0.35 -0.22", "O 121 (Ga3) 2.81 -0.08 0.28", "O 104 (Ga2Zn) 2.87 -0.35 0.25", "O 149 (GaZn3) 2.91 0.62 0.26", "O 72 (Ga2Zn) 2.91 0.32 0.10", "O 131 (Ga3Zn) 2.98 0.46 0.18", "O 105 (InGa2) 3.06 -0.41 -0.90", "O 117 (Ga2Zn) 3.07 0.27 0.06", "Ga 19 (4 O) 3.22 0.21 0.09", "O 106 (Ga2Zn2, was Ga2Zn) 3.23 0.42 0.55", "O 154 (InGaZn2) 3.27 0.00 -0.04", "Ga 34 (5 O) 3.31 0.01 0.14", "Ga 29 (5 O, was 4 O) 3.35 -0.08 -0.13", "O 90 (Ga3) 3.48 0.29 -0.44", "O 77 (InGaZn) 3.60 -0.18 0.06", "Ga 17 (4 O) 3.63 0.09 0.12", "In 3 (5 O, was 6 O) 3.82 -0.12 0.04", "Zn 63 (4 O) 3.83 0.12 -0.06", "Zn 65 (4 O) 3.92 -0.74 -0.74", "Zn 61 (4 O, was 5 O) 4.00 0.45 0.30", "O 125 (Ga2Zn) 4.00 0.14 0.11"]}, "initial-state_shifts_in_r²SCAN_of_the_cell's_95_O": {"mean_change_from_the_perfect_film_of_the_17_within_4_Å_eV": -0.04, "greatest_eV": {"here": 0.82, "at_the_same_sites_in_the_perfect_film": 1.01}, "number_over_+0.8_eV": {"here": 1, "at_the_same_sites_in_the_perfect_film": 2}}, "mean_seconds_for_one_hole_on_16_vCPUs,_with_the_last_two_starting_from_r²SCAN's_orbitals": {"the start in PBEsol": 314, "r²SCAN": 562, "LAK": 531, "HSE06": 2813}, "run_times": ["r²SCAN ground state, with core levels and field gradients, in VASP, 2 runs (168 to 169 atoms): 695 to 898 s each on 16 vCPUs (AMD EPYC, Intel Xeon).", "single points with a core hole in r²SCAN, then LAK, then HSE06, in VASP, 3 runs (169 atoms): 3,955 to 4,671 s each on 16 vCPUs (AMD EPYC, Intel Xeon).", "LAK ground state, with core levels and field gradients, in VASP (169 atoms): 776 s on 16 vCPUs (AMD EPYC).", "HSE06 ground state, with core levels and field gradients, in VASP (169 atoms): 3,390 s on 16 vCPUs (AMD EPYC)."]}